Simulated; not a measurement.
{"material": "amorphous SiO₂/largely crystalline HfO₂ with an oxide layer of 75% Ti and 25% Dy", "family": "dipole layers between amorphous silica and largely crystalline hafnia", "design": {"dopant": "Dy", "codopant": "Ti", "share": 75}, "added_cations_1e14_per_cm2": {"Dy": 1.81, "Ti": 5.44}, "method": "Learned potentials made this structure. NEP89 quenched the two films, and PET-MAD relaxed them, and then, with every mass set to 25 u, melted the middle of the stack at 5000 K, held it at 3200 K for 4.5 ps, cooled it to 1400 K in 9 ps and then to 100 K, and relaxed it. r²SCAN in our DFT code at 500 eV (PAW, Γ point, dipole correction) then relaxed it for up to 12 steps, towards 0.12 eV/Å. Atoms tagged 0 stayed where the potentials put them, and those tagged 2 moved as one body. The undoped stacks' and crystalline oxides' values were calculated beforehand in our DFT code, with the same PAW files. A threshold shift is the vacuum step of a blank, which is the same stack with a layer of HfO₂, less this stack's. The learned potential is poor for open 4f shells, so it melted Y in place of Dy, and only the DFT relaxation tells the two apart. There Dy is trivalent, with its 4f electrons held in the core, so their levels are left out of the gap.", "check_against_measurements": "This method missed its check: for six elements, differences between mean shifts were 0.32 V off, where 0.25 was allowed and predicting no change gives 0.44. That supports a large change's direction, and not its size. The other quantities are unchecked. Measured with Dy alone, in other stacks: about −0.25 V from a 1 nm cap, of which an unknown share reached the interface (Van Elshocht et al., Journal of Vacuum Science and Technology B 27, 209, 2009). Measured with Ti alone, in other stacks: about +0.25 V for 1 nm of its oxide (Maeng et al., Applied Physics Letters 96, 082905, 2010).", "limits": "There is no silicon channel, gate metal or fixed charge, and the layer was put at the interface by hand. The potentials have no explicit long-range electrostatics. PET-MAD's energies favour large dipoles more than r²SCAN's do, so it probably exaggerates differences between layers. The slab's free faces can set its gap. The melt's height is fixed by an assumed volume for each oxide, which the added thickness mostly repeats.", "note": "This is one small glass. Its step scatters from glass to glass by 0.6 to 1.2 V, depending on the layer, so only the mean of many is a prediction. A state's shares are as our DFT code divides it among the atoms, and another division would give other shares.", "caution": "Some of these results are doubtful; see the notes after them.", "zero_of_the_shifts": "The blank only adds HfO₂ to HfO₂, which should shift nothing, yet its vacuum step lies 0.26 ± 0.05 V from that of the stack with no layer, for an unknown cause. So the zero of these shifts is unsure by about that much, and those from the blank were mostly more negative than the measured ones. This layer's mean shift is negative from the blank and positive from the stack with no layer, so the calculation doesn't show which way it moves a threshold.", "threshold_shift_of_all_cells_V": {"mean": -0.011, "standard_error": 0.064, "cells": 127, "mean_from_the_stack_with_no_layer": 0.257}, "r2SCAN": {"vacuum_step_hafnia_less_silica_eV": -0.981, "slab_gap_eV": 3.007, "highest_filled_state_shares": {"Si": 0.0, "O": 0.94, "Hf": 0.06, "Dy": 0.0, "Ti": 0.0}, "lowest_empty_state_shares": {"Si": 0.01, "O": 0.2, "Hf": 0.01, "Dy": 0.0, "Ti": 0.78}, "threshold_shift_V": -0.871, "largest_force_left_eV_per_angstrom": 0.094, "dopants": {"Dy": {"effective_coordination_number": 5.1, "oxygen_bond_angstrom": 2.215, "share_of_its_oxygens_on_Si": 0.27, "share_of_its_oxygens_on_Hf": 0.73}, "Ti": {"effective_coordination_number": 4.18, "oxygen_bond_angstrom": 1.847, "share_of_its_oxygens_on_Si": 0.36, "share_of_its_oxygens_on_Hf": 0.55}}, "Si_O_Si_bridges": 43, "oxygens_on_one_Si": 10, "O_O_bonds": 0}, "structure_from_the_learned_potentials": {"cell_angstrom": [10.5, 10.5, 29.0], "elements": "Si Si Si O O O O O Si O O O O O O O O O Si O Si O O O Si O O O O O Si O Si O O Si Si O Si Si Si O O O Si O O O Si O O Si O Si Si O O O O O O O O Si O O O Si Si O Si Si Hf O O Hf Hf O Hf O O O O O O Hf O Hf O Hf Hf O O Hf Hf O O O O Hf O O Hf O O O O Hf Hf Hf O Hf O O O O O Hf O O O O O Hf O Hf Hf O Hf O O O Hf O Hf O O O O O Hf O O O Dy Ti O O Ti Ti O O Dy Ti O O Ti O O O O O O Ti O O O", "tags": "10100011001001011011010010101011010110001111011001101101000110010101100012212221222112122222121212221112112111221111212111212122111122222121112111111111111111111111111", "positions_angstrom": [[5.257, 9.454, 10.657], [5.356, 6.507, 5.908], [5.577, 1.53, 9.212], [4.18, 5.397, 5.747], [1.628, 4.806, 5.675], [1.114, 8.47, 7.842], [4.988, 2.282, 10.513], [4.14, 3.648, 12.52], [8.049, 5.33, 6.12], [6.78, 2.412, 8.572], [8.385, 3.611, 12.087], [6.089, 2.103, 6.056], [2.906, 4.525, 7.971], [3.449, 1.231, 12.417], [0.042, 10.028, 6.043], [7.281, 8.531, 14.566], [4.099, 8.114, 13.912], [6.75, 5.894, 5.314], [2.961, 5.591, 9.219], [5.89, 9.39, 12.128], [1.043, 8.726, 6.25], [5.438, 8.06, 9.852], [2.514, 9.02, 5.69], [9.442, 9.755, 8.376], [0.63, 1.883, 9.496], [4.476, 9.098, 7.594], [3.641, 9.748, 10.777], [7.927, 3.803, 6.628], [1.463, 10.237, 12.472], [8.487, 1.21, 6.825], [0.463, 4.61, 10.223], [1.872, 1.075, 10.176], [0.017, 8.71, 9.0], [0.371, 4.107, 11.754], [3.513, 2.834, 6.034], [2.591, 0.316, 11.393], [9.824, 2.837, 11.964], [0.571, 7.324, 5.589], [4.574, 1.642, 6.407], [4.758, 7.742, 8.428], [4.695, 2.229, 12.099], [9.886, 1.916, 10.569], [6.017, 0.079, 9.773], [5.986, 1.869, 12.996], [0.358, 5.767, 6.028], [1.068, 3.41, 9.335], [0.605, 9.08, 10.448], [5.62, 6.753, 7.49], [9.351, 6.058, 8.554], [1.543, 5.788, 10.006], [9.424, 4.962, 9.743], [4.083, 9.208, 6.013], [4.062, 5.241, 10.382], [2.801, 7.241, 13.558], [9.804, 0.37, 7.247], [9.584, 7.44, 9.314], [4.896, 7.964, 5.288], [0.142, 5.61, 7.649], [4.504, 1.344, 8.012], [8.507, 6.063, 13.995], [3.372, 5.899, 12.918], [0.369, 1.413, 7.952], [4.37, 0.25, 5.589], [4.419, 5.134, 11.973], [9.456, 5.36, 5.293], [1.824, 7.73, 12.367], [3.315, 7.041, 8.594], [0.7, 8.818, 12.042], [6.426, 2.191, 14.54], [8.207, 6.273, 7.44], [3.06, 4.377, 6.348], [7.349, 2.369, 7.036], [4.407, 7.535, 19.062], [9.863, 5.256, 23.655], [6.366, 8.063, 23.711], [9.772, 2.961, 17.692], [1.117, 9.214, 23.28], [9.865, 0.006, 23.656], [8.114, 3.963, 23.284], [2.705, 3.85, 19.825], [1.115, 7.744, 21.889], [1.113, 5.219, 21.697], [2.864, 5.256, 23.651], [9.826, 4.254, 16.063], [7.91, 3.907, 17.654], [2.865, 1.38, 22.181], [3.765, 8.0, 17.233], [8.117, 9.213, 23.284], [6.362, 2.813, 23.712], [6.364, 1.377, 22.186], [1.114, 3.964, 23.279], [8.113, 2.492, 21.898], [6.133, 6.33, 20.073], [2.866, 6.63, 22.181], [7.89, 4.951, 19.55], [4.623, 10.469, 21.698], [0.708, 9.113, 18.056], [2.866, 8.066, 23.706], [4.62, 5.22, 21.699], [4.615, 3.964, 23.281], [1.255, 3.932, 17.763], [2.903, 6.426, 20.053], [1.256, 10.414, 19.557], [8.116, 7.743, 21.895], [7.415, 1.042, 15.08], [8.116, 6.372, 18.053], [8.114, 5.216, 21.701], [2.032, 8.349, 16.643], [9.704, 7.612, 18.258], [2.632, 2.488, 18.287], [4.618, 7.744, 21.893], [9.863, 1.378, 22.184], [7.234, 3.625, 14.516], [9.83, 4.066, 19.462], [4.687, 5.714, 18.09], [3.054, 9.207, 19.595], [8.114, 10.467, 21.701], [4.902, 4.447, 16.457], [6.364, 5.254, 23.658], [9.856, 0.798, 20.137], [8.431, 1.135, 17.94], [1.077, 6.544, 17.707], [1.113, 10.469, 21.697], [8.153, 5.433, 16.221], [9.868, 8.065, 23.707], [4.664, 0.068, 19.552], [4.619, 9.214, 23.282], [1.113, 2.493, 21.89], [1.193, 5.234, 19.486], [2.452, 2.062, 15.87], [6.46, 0.955, 20.049], [10.06, 6.627, 19.978], [6.366, 6.627, 22.185], [4.616, 2.494, 21.892], [9.864, 6.628, 22.183], [6.365, 0.004, 23.66], [2.866, 0.006, 23.65], [6.462, 3.71, 19.962], [2.863, 2.816, 23.705], [5.702, 9.012, 19.114], [4.718, 4.544, 19.724], [2.849, 1.236, 20.018], [9.865, 2.815, 23.708], [2.42, 9.996, 15.58], [1.257, 5.172, 15.893], [3.801, 0.874, 15.922], [10.295, 2.005, 13.217], [5.993, 5.447, 12.283], [8.985, 8.062, 14.48], [7.511, 4.805, 13.124], [9.867, 8.528, 12.876], [6.271, 5.675, 15.762], [0.891, 0.869, 14.611], [8.698, 0.492, 16.201], [1.853, 7.158, 14.911], [0.911, 1.397, 18.254], [5.615, 9.083, 13.901], [3.274, 4.796, 15.61], [8.574, 9.103, 18.952], [9.94, 1.706, 15.985], [3.942, 0.715, 17.704], [4.509, 3.22, 18.079], [5.164, 2.458, 15.533], [8.182, 0.197, 19.636], [9.73, 9.688, 15.332], [9.467, 7.187, 16.099], [5.011, 10.465, 14.79]]}, "structure_after_r2SCAN": {"cell_angstrom": [10.5, 10.5, 29.0], "elements": "Si Si Si O O O O O Si O O O O O O O O O Si O Si O O O Si O O O O O Si O Si O O Si Si O Si Si Si O O O Si O O O Si O O Si O Si Si O O O O O O O O Si O O O Si Si O Si Si Hf O O Hf Hf O Hf O O O O O O Hf O Hf O Hf Hf O O Hf Hf O O O O Hf O O Hf O O O O Hf Hf Hf O Hf O O O O O Hf O O O O O Hf O Hf Hf O Hf O O O Hf O Hf O O O O O Hf O O O Dy Ti O O Ti Ti O O Dy Ti O O Ti O O O O O O Ti O O O", "tags": "10100011001001011011010010101011010110001111011001101101000110010101100012212221222112122222121212221112112111221111212111212122111122222121112111111111111111111111111", "positions_angstrom": [[5.273, 9.451, 10.646], [5.356, 6.507, 5.908], [5.58, 1.523, 9.206], [4.18, 5.397, 5.747], [1.628, 4.806, 5.675], [1.114, 8.47, 7.842], [4.947, 2.268, 10.482], [4.179, 3.64, 12.52], [8.049, 5.33, 6.12], [6.78, 2.412, 8.572], [8.324, 3.592, 11.966], [6.089, 2.103, 6.056], [2.906, 4.525, 7.971], [3.435, 1.239, 12.408], [0.042, 10.028, 6.043], [7.264, 8.485, 14.572], [4.078, 8.051, 13.844], [6.75, 5.894, 5.314], [2.958, 5.587, 9.214], [5.91, 9.364, 12.113], [1.043, 8.726, 6.25], [5.444, 8.053, 9.846], [2.514, 9.02, 5.69], [9.442, 9.755, 8.376], [0.641, 1.88, 9.484], [4.476, 9.098, 7.594], [3.66, 9.759, 10.758], [7.927, 3.803, 6.628], [1.462, 10.236, 12.443], [8.487, 1.21, 6.825], [0.462, 4.598, 10.217], [1.886, 1.086, 10.164], [0.017, 8.71, 9.0], [0.336, 4.056, 11.73], [3.513, 2.834, 6.034], [2.599, 0.315, 11.374], [9.756, 2.802, 11.895], [0.571, 7.324, 5.589], [4.574, 1.642, 6.407], [4.758, 7.742, 8.428], [4.691, 2.215, 12.071], [9.862, 1.895, 10.501], [6.038, 0.076, 9.762], [6.007, 1.817, 12.909], [0.358, 5.767, 6.028], [1.073, 3.408, 9.324], [0.614, 9.128, 10.414], [5.62, 6.753, 7.49], [9.351, 6.058, 8.554], [1.546, 5.774, 10.015], [9.427, 4.958, 9.732], [4.083, 9.208, 6.013], [4.076, 5.198, 10.336], [2.765, 7.209, 13.468], [9.804, 0.37, 7.247], [9.594, 7.436, 9.32], [4.896, 7.964, 5.288], [0.142, 5.61, 7.649], [4.504, 1.344, 8.012], [8.48, 6.039, 13.869], [3.313, 5.865, 12.819], [0.369, 1.413, 7.952], [4.37, 0.25, 5.589], [4.41, 5.116, 11.929], [9.456, 5.36, 5.293], [1.834, 7.742, 12.262], [3.315, 7.041, 8.594], [0.698, 8.826, 11.995], [6.423, 2.155, 14.456], [8.207, 6.273, 7.44], [3.06, 4.377, 6.348], [7.349, 2.369, 7.036], [4.328, 7.514, 18.892], [9.759, 5.228, 23.495], [6.262, 8.035, 23.55], [9.654, 2.949, 17.553], [1.013, 9.186, 23.119], [9.761, -0.022, 23.496], [8.01, 3.936, 23.124], [2.589, 3.822, 19.674], [1.011, 7.716, 21.729], [1.009, 5.192, 21.537], [2.76, 5.228, 23.49], [9.715, 4.213, 15.93], [7.793, 3.895, 17.516], [2.761, 1.352, 22.02], [3.661, 7.942, 17.062], [8.013, 9.185, 23.124], [6.258, 2.786, 23.551], [6.26, 1.349, 22.026], [1.01, 3.936, 23.119], [8.008, 2.465, 21.737], [6.031, 6.325, 19.909], [2.762, 6.602, 22.021], [7.772, 4.948, 19.398], [4.519, 10.442, 21.538], [0.623, 9.073, 17.931], [2.762, 8.038, 23.546], [4.516, 5.192, 21.539], [4.511, 3.936, 23.121], [1.143, 3.9, 17.614], [2.824, 6.39, 19.885], [1.162, 10.388, 19.409], [8.012, 7.715, 21.735], [7.358, 0.969, 15.024], [8.009, 6.365, 17.891], [8.01, 5.189, 21.54], [1.939, 8.341, 16.502], [9.612, 7.58, 18.104], [2.526, 2.468, 18.128], [4.514, 7.716, 21.732], [9.759, 1.35, 22.023], [7.268, 3.563, 14.422], [9.72, 4.057, 19.314], [4.623, 5.69, 17.921], [2.971, 9.181, 19.428], [8.01, 10.44, 21.541], [4.791, 4.421, 16.301], [6.26, 5.226, 23.498], [9.753, 0.758, 19.979], [8.322, 1.169, 17.826], [0.99, 6.516, 17.585], [1.009, 10.441, 21.537], [8.05, 5.392, 16.079], [9.764, 8.038, 23.547], [4.568, 0.044, 19.392], [4.515, 9.186, 23.121], [1.009, 2.465, 21.73], [1.092, 5.205, 19.337], [2.375, 2.034, 15.715], [6.361, 0.933, 19.888], [9.946, 6.616, 19.827], [6.262, 6.6, 22.024], [4.512, 2.467, 21.731], [9.76, 6.601, 22.022], [6.261, -0.024, 23.5], [2.762, -0.021, 23.489], [6.349, 3.708, 19.815], [2.759, 2.788, 23.545], [5.601, 9.012, 18.879], [4.599, 4.528, 19.563], [2.753, 1.21, 19.858], [9.761, 2.788, 23.548], [2.376, 9.969, 15.446], [1.129, 5.182, 15.782], [3.734, 0.846, 15.772], [10.173, 1.94, 13.14], [5.969, 5.482, 12.222], [8.968, 8.026, 14.395], [7.476, 4.78, 13.033], [9.854, 8.514, 12.793], [6.181, 5.602, 15.544], [0.815, 0.838, 14.54], [8.637, 0.404, 16.146], [1.769, 7.148, 14.781], [0.823, 1.354, 18.104], [5.601, 9.011, 13.869], [3.152, 4.773, 15.486], [8.472, 9.119, 18.679], [9.845, 1.644, 15.894], [3.856, 0.704, 17.549], [4.399, 3.197, 17.93], [5.119, 2.44, 15.389], [8.076, 0.174, 19.474], [9.726, 9.634, 15.259], [9.449, 7.114, 15.966], [4.985, 10.408, 14.706]]}, "notes_on_the_results": {"known_limit": "Where our DFT code holds a lanthanide's 4f shell in the core, it uses pslibrary's PAW files with an added f projector. That projector was set by agreement with VASP, so a repeat in VASP isn't wholly independent. "}, "run_times": ["melt and quench of 2 cells with the learned potential PET-MAD, 64 runs (167 atoms): 2,048 to 5,146 s each on 4 vCPUs (AMD EPYC, Intel Xeon).", "r²SCAN relaxation in our DFT code, 127 runs (167 atoms): 100 to 1,174 s each on 16 vCPUs (AMD EPYC, Intel Xeon).", "HSE06 single point in our DFT code, 4 runs (167 atoms): 507 to 1,115 s each on 16 vCPUs (AMD EPYC, Intel Xeon)."]}